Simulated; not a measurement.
{"subject": "A step of wet etching: the Si–N bond of SiH(OH)₂–NHSiH₃, attacked in water by water, helped by NH₃, with 3 further water molecules", "context": "The cluster is a free molecule that stands for one site of silicon nitride, with no lattice to hold it. The etchant is met in ammonia and the SC-1 clean. Clusters and etchants are crossed systematically, so this needn't be a workable etch, and one step's rate isn't a film's etch rate.", "cluster_smiles": "O[SiH:1](O)[NH:2][SiH3]", "etchant_smiles": "[OH2:3].N", "numbered_atoms": "1 is the centre, 2 leaves it, and 3 or an atom like it attacks. Protons on N, O, S and halogens are free to move, so the names are of the starting forms.", "total_charge": 0, "method": {"search": "A learned potential (OrbMol-v2), with a correction for the solvent that we fitted to DFT, searched at random for the complexes, intermediates and saddles, with protons passing directly or by way of the other molecules. It kept only paths on which the named etchant breaks the named bond, though a water may bind the centre too, and which leave the cluster's other bonds whole. So an attack by another of the molecules, on another bond or on a capping group may be faster. Most of that search ran on a quicker network that we taught to copy the potential, which then refined the lowest. All structures are closed shells, so no path by way of radicals, or of the solid's own electrons and holes, was searched.", "structures_and_vibrations": "B3LYP-D4 in PySCF, in a C-PCM continuum of water with SMD's radii (but at least 2 Å for metals), then converged the lowest candidates, followed each saddle downhill to both its ends by relaxations in short steps, and gave the vibrations, by differences of its forces. Its basis is def2-SVP on H to F, and def2-TZVP on heavier atoms without the main groups' f functions, with diffuse functions on N, chalcogens and halogens. Every structure, vibration and energy here is from DFT or beyond. ", "energies": "Final energies are single points by PySCF, in the def2-TZVPD basis with density fitting, in SMD's continuum of water at 25 °C, with SMD18's radii for Br and I and at least 2 Å for each metal. Elements past Kr have def2's scalar-relativistic core potentials, and there is no other relativity, no spin–orbit coupling and no counterpoise correction. The second continuum is C-PCM, with 1.2 times the van der Waals radii (1.32 Å for H, and at least 2.4 Å for metals) and no surface tensions. The values in a vacuum are on the same structures. There most ions with two or more negative charges don't bind their last electrons, which only the basis holds in. CCSD(T) is a composite estimate of its basis limit in a vacuum, with ωB97M-V's solvation energy added: Hartree–Fock in quadruple zeta, MP2's correlation extrapolated from triple and quadruple zeta (both by PySCF), and Psi4's DLPNO-CCSD(T) less its local MP2 in triple zeta, with its normal cut-offs, but for a tight one on pairs and looser ones on triples. The bases are jun-cc-pV(n+d)Z for H, B to F and Al to Cl, cc-pwCVnZ for the d block, and aug-cc-pwCVnZ less its highest diffuse shell for the heavier p block, with core potentials from Cu on. The d block's outer cores and the heavier p block's d shells are correlated, and other cores are frozen. On 14 small reactions of ours, the local approximation was 0.014 eV (0.6% of their mean size) from canonical CCSD(T) on average, and at most 0.04 eV (3%), and bound every complex a little too weakly.", "charges_and_bond_orders": "Charges, Wiberg's bond orders (both in intrinsic atomic orbitals) and frontier levels are ωB97M-V's in SMD. Atoms are numbered by their lines in that point's own structure, and angles are in degrees.", "free_energies": "A free energy adds to each method's energy the zero-point and thermal terms of a rigid rotor and harmonic oscillator, with Grimme's free-rotor entropy for soft modes, at 1 mol/L. Each state is the lowest arrangement that was found for it, with no symmetry number or entropy of conformers, so values are for one bond. Changes of conformer and of hydrogen bonds, the moves of protons away from an intermediate's centre or within the reactants' and products' complexes, and a metal's uptake of water are all taken to be fast.", "barriers_and_rates": "The barrier is the largest rise in free energy along the path, from the separate reactants, their complex, or any intermediate that is reached before that rise's top. B3LYP-D4, with estimated thermal terms, judges which minima off the path are so reached. But where such a minimum seemed deep enough to raise the barrier, and its way in lay within about 30 kJ/mol of that top, ωB97M-V at 25 °C settles it for all methods. Every method's barrier is along the path that is lowest by ωB97M-V, which needn't be its own lowest. Rates are Eyring's, with no tunnelling or recrossing. The continuum is that of pure water at 25 °C at every temperature, which is a rough stand-in for a hot or concentrated bath, and its own entropy is counted in the energy. Bringing molecules together costs a gas's entropy here, so a barrier from the separate reactants probably grows too fast with temperature, by roughly 15 kJ/mol in 100 K, and these rates give no reliable activation energy."}, "known_errors": "These calculations missed their check against measurements, in every method. On 31 measured rates of molecules in water, ωB97M-V's barriers are 13 kJ/mol (17%) off on average, which is over a hundredfold in rate. It orders 49 of 53 clearly different pairs of molecules' rates rightly, but its differences are about as far off as the measured ones are large. Against 19 etch rates of Si, Ge and their compounds, each taken as one site's barrier, it's 27 kJ/mol (30%) off, and orders only 16 of 21 clear pairs rightly, so it doesn't predict selectivities. Its 22 activation energies are 30 kJ/mol (51%) too low on average. No molecule tested an oxidation, fluoride's attack on Si, or any bond of Si or Ge but Si–O, and nothing tested HfO₂, ZrO₂, a low-k film or any III–V compound but AlN. For Si–N bonds, ωB97M-V's barriers are 38 kJ/mol (40%) too low on average against six etch rates of silicon nitride, and they wrongly make it faster than silica in dilute HF. Water's own path also runs in such a bath, so a barrier above water's doesn't mean that this etchant slows the step. In our own tests, three new searches in place of the one, with an earlier and less thorough way of following them up, moved 102 barriers by 4 kJ/mol (6%) on average, 13 of them by over 10, and by at most 26. Converging and vibrating the structures again in a triple-zeta basis on every atom moved 21 smaller cases' barriers by 1.2 kJ/mol (1.4%) on average, and by at most 4. The forces leave out the grid's response. Adding it, on a finer grid, moved 34 structures' free energies by 0.3 kJ/mol on average (0.4% of a typical barrier), and by at most 3.", "separate_reactants": {"about": "The zero of every level is the cluster alone at 1 mol/L, and the etchant together with its waters at 1 mol/L, each in the continuum.", "cluster": {"centre": "Si2", "centre's_charge": 1.65, "centre's_neighbours": [{"atoms": "Si2–N4", "group": "NH(Si), which leaves", "length_ang": 1.708, "bond_order": 0.79, "charge": -1.21, "hydrogen_bonds_accepted": 0}, {"atoms": "Si2–O1", "group": "OH", "length_ang": 1.649, "bond_order": 0.76, "charge": -0.91, "hydrogen_bonds_accepted": 0, "angle_from_the_leaving_atom": 112}, {"atoms": "Si2–O3", "group": "OH", "length_ang": 1.65, "bond_order": 0.73, "charge": -0.92, "hydrogen_bonds_accepted": 0, "angle_from_the_leaving_atom": 103}, {"atoms": "Si2–H7", "group": "H", "length_ang": 1.475, "bond_order": 0.84, "charge": -0.22, "angle_from_the_leaving_atom": 116}], "highest_filled_eV": -9.888, "lowest_empty_eV": 0.871}, "etchant_with_its_waters": {"molecules": "NH₃ + 4 H₂O", "highest_filled_eV": -10.638, "imaginary_modes_counted_as_real_per_cm": ["34i"]}}, "mechanism": "associative: the centre takes a new group, and the bond breaks afterwards", "lowest_path_found": [{"point": "the reactants' complex", "molecules": "Si₂H₆NO₂⁻ + NH₄⁺ + 4 H₂O", "free_energy_at_25_C_kJ_per_mol": {"ωB97M-V": 21.6, "PBE0-D3(BJ)": 11.4, "r²SCAN-D4": 9.0, "LC-ωPBE-D3(BJ)": 17.4, "ωB97M-V in C-PCM": 28.0}, "energy_without_thermal_terms_by_ωB97M-V_kJ_per_mol": -45.3, "centre": "Si2", "centre's_charge": 1.58, "centre's_neighbours": [{"atoms": "Si2–N4", "group": "NH(Si), which leaves", "length_ang": 1.73, "bond_order": 0.75, "charge": -1.21, "hydrogen_bonds_accepted": 0}, {"atoms": "Si2–O1", "group": "OH", "length_ang": 1.672, "bond_order": 0.71, "charge": -0.91, "hydrogen_bonds_accepted": 1, "angle_from_the_leaving_atom": 110}, {"atoms": "Si2–O3", "group": "O", "length_ang": 1.605, "bond_order": 0.89, "charge": -1.04, "hydrogen_bonds_accepted": 3, "angle_from_the_leaving_atom": 109}, {"atoms": "Si2–H12", "group": "H", "length_ang": 1.486, "bond_order": 0.83, "charge": -0.24, "angle_from_the_leaving_atom": 111}]}, {"point": "saddle 1", "what": "Between the two ends of its descents, Si2–O6 forms and H18 moves from O6 to N7.", "unstable_mode_per_cm": "806i", "that_mode_mostly_changes": ["N7–H18", "O6–H18"], "free_energy_at_25_C_kJ_per_mol": {"ωB97M-V": 53.7, "PBE0-D3(BJ)": 48.6, "r²SCAN-D4": 40.7, "LC-ωPBE-D3(BJ)": 50.2, "ωB97M-V in C-PCM": 56.9}, "energy_without_thermal_terms_by_ωB97M-V_kJ_per_mol": -13.2, "centre": "Si2", "centre's_charge": 1.58, "centre's_neighbours": [{"atoms": "Si2–N4", "group": "NH(Si), which leaves", "length_ang": 1.758, "bond_order": 0.72, "charge": -1.17, "hydrogen_bonds_accepted": 1}, {"atoms": "Si2–O1", "group": "OH", "length_ang": 1.745, "bond_order": 0.59, "charge": -0.97, "hydrogen_bonds_accepted": 0, "angle_from_the_leaving_atom": 92}, {"atoms": "Si2–O3", "group": "OH", "length_ang": 1.706, "bond_order": 0.66, "charge": -0.88, "hydrogen_bonds_accepted": 1, "angle_from_the_leaving_atom": 122}, {"atoms": "Si2–O6", "group": "OH₂", "length_ang": 1.907, "bond_order": 0.42, "charge": -0.79, "hydrogen_bonds_accepted": 0, "angle_from_the_leaving_atom": 87}, {"atoms": "Si2–H12", "group": "H", "length_ang": 1.487, "bond_order": 0.81, "charge": -0.26, "angle_from_the_leaving_atom": 121}], "other_changing_bonds": [{"atoms": "O6–H18", "length_ang": 1.2, "bond_order": 0.43}, {"atoms": "N7–H18", "length_ang": 1.3, "bond_order": 0.43}]}, {"point": "intermediate 1", "what": "an adduct", "molecules": "Si₂H₈NO₃⁻ + NH₄⁺ + 3 H₂O", "free_energy_at_25_C_kJ_per_mol": {"ωB97M-V": 45.1, "PBE0-D3(BJ)": 41.2, "r²SCAN-D4": 36.4, "LC-ωPBE-D3(BJ)": 42.6, "ωB97M-V in C-PCM": 46.8}, "energy_without_thermal_terms_by_ωB97M-V_kJ_per_mol": -38.8, "centre": "Si2", "centre's_charge": 1.57, "centre's_neighbours": [{"atoms": "Si2–N4", "group": "NH(Si), which leaves", "length_ang": 1.764, "bond_order": 0.7, "charge": -1.17, "hydrogen_bonds_accepted": 1}, {"atoms": "Si2–O1", "group": "OH", "length_ang": 1.786, "bond_order": 0.54, "charge": -0.91, "hydrogen_bonds_accepted": 1, "angle_from_the_leaving_atom": 90}, {"atoms": "Si2–O3", "group": "OH", "length_ang": 1.712, "bond_order": 0.65, "charge": -0.89, "hydrogen_bonds_accepted": 1, "angle_from_the_leaving_atom": 120}, {"atoms": "Si2–O10", "group": "OH", "length_ang": 1.82, "bond_order": 0.5, "charge": -0.89, "hydrogen_bonds_accepted": 1, "angle_from_the_leaving_atom": 87}, {"atoms": "Si2–H12", "group": "H", "length_ang": 1.495, "bond_order": 0.81, "charge": -0.26, "angle_from_the_leaving_atom": 124}]}, {"point": "saddle 2", "what": "Between the two ends of its descents, H22 moves from N7 to N4.", "unstable_mode_per_cm": "1091i", "that_mode_mostly_changes": ["N4–H22", "N7–H22"], "free_energy_at_25_C_kJ_per_mol": {"ωB97M-V": 57.9, "PBE0-D3(BJ)": 50.2, "r²SCAN-D4": 42.9, "LC-ωPBE-D3(BJ)": 53.7, "ωB97M-V in C-PCM": 60.7}, "energy_without_thermal_terms_by_ωB97M-V_kJ_per_mol": -12.8, "centre": "Si2", "centre's_charge": 1.58, "centre's_neighbours": [{"atoms": "Si2–N4", "group": "NH(Si), which leaves", "length_ang": 1.891, "bond_order": 0.5, "charge": -1.06, "hydrogen_bonds_accepted": 1}, {"atoms": "Si2–O1", "group": "OH", "length_ang": 1.717, "bond_order": 0.64, "charge": -0.89, "hydrogen_bonds_accepted": 1, "angle_from_the_leaving_atom": 89}, {"atoms": "Si2–O3", "group": "OH", "length_ang": 1.703, "bond_order": 0.67, "charge": -0.92, "hydrogen_bonds_accepted": 0, "angle_from_the_leaving_atom": 86}, {"atoms": "Si2–O6", "group": "OH", "length_ang": 1.712, "bond_order": 0.64, "charge": -0.89, "hydrogen_bonds_accepted": 1, "angle_from_the_leaving_atom": 88}, {"atoms": "Si2–H12", "group": "H", "length_ang": 1.535, "bond_order": 0.76, "charge": -0.3, "angle_from_the_leaving_atom": 178}], "other_changing_bonds": [{"atoms": "N4–H22", "length_ang": 1.33, "bond_order": 0.4}, {"atoms": "N7–H22", "length_ang": 1.278, "bond_order": 0.46}]}, {"point": "intermediate 2", "what": "an adduct", "molecules": "Si₂H₉NO₃ + NH₃ + 3 H₂O", "free_energy_at_25_C_kJ_per_mol": {"ωB97M-V": 24.6, "PBE0-D3(BJ)": 24.9, "r²SCAN-D4": 19.9, "LC-ωPBE-D3(BJ)": 24.1, "ωB97M-V in C-PCM": 31.8}, "energy_without_thermal_terms_by_ωB97M-V_kJ_per_mol": -46.6, "centre": "Si2", "centre's_charge": 1.61, "centre's_neighbours": [{"atoms": "Si2–N4", "group": "NH₂(Si), which leaves", "length_ang": 2.165, "bond_order": 0.31, "charge": -0.94, "hydrogen_bonds_accepted": 0}, {"atoms": "Si2–O1", "group": "OH", "length_ang": 1.686, "bond_order": 0.68, "charge": -0.89, "hydrogen_bonds_accepted": 1, "angle_from_the_leaving_atom": 83}, {"atoms": "Si2–O3", "group": "OH", "length_ang": 1.718, "bond_order": 0.66, "charge": -0.94, "hydrogen_bonds_accepted": 0, "angle_from_the_leaving_atom": 175}, {"atoms": "Si2–O8", "group": "OH", "length_ang": 1.661, "bond_order": 0.71, "charge": -0.91, "hydrogen_bonds_accepted": 1, "angle_from_the_leaving_atom": 83}, {"atoms": "Si2–H12", "group": "H", "length_ang": 1.477, "bond_order": 0.81, "charge": -0.24, "angle_from_the_leaving_atom": 82}]}, {"point": "saddle 3", "what": "Between the two ends of its descents, Si2–N4 breaks.", "unstable_mode_per_cm": "119i", "that_mode_mostly_changes": ["Si2–N4"], "free_energy_at_25_C_kJ_per_mol": {"ωB97M-V": 22.0, "PBE0-D3(BJ)": 23.6, "r²SCAN-D4": 17.8, "LC-ωPBE-D3(BJ)": 23.9, "ωB97M-V in C-PCM": 26.6}, "energy_without_thermal_terms_by_ωB97M-V_kJ_per_mol": -42.8, "note": "By ωB97M-V, with the thermal terms, it lies under a neighbouring minimum, and so is no barrier from that side.", "centre": "Si2", "centre's_charge": 1.63, "centre's_neighbours": [{"atoms": "Si2–N4", "group": "NH₂(Si), which leaves", "length_ang": 2.407, "bond_order": 0.21, "charge": -0.97, "hydrogen_bonds_accepted": 0}, {"atoms": "Si2–O1", "group": "OH", "length_ang": 1.675, "bond_order": 0.69, "charge": -0.89, "hydrogen_bonds_accepted": 1, "angle_from_the_leaving_atom": 80}, {"atoms": "Si2–O3", "group": "OH", "length_ang": 1.695, "bond_order": 0.69, "charge": -0.93, "hydrogen_bonds_accepted": 0, "angle_from_the_leaving_atom": 173}, {"atoms": "Si2–O8", "group": "OH", "length_ang": 1.648, "bond_order": 0.74, "charge": -0.91, "hydrogen_bonds_accepted": 1, "angle_from_the_leaving_atom": 82}, {"atoms": "Si2–H12", "group": "H", "length_ang": 1.468, "bond_order": 0.82, "charge": -0.23, "angle_from_the_leaving_atom": 77}]}, {"point": "the products' complex", "molecules": "SiH₃O₃⁻ + SiH₅N + NH₄⁺ + 3 H₂O", "free_energy_at_25_C_kJ_per_mol": {"ωB97M-V": -10.6, "PBE0-D3(BJ)": -18.6, "r²SCAN-D4": -25.0, "LC-ωPBE-D3(BJ)": -13.7, "ωB97M-V in C-PCM": -4.4}, "energy_without_thermal_terms_by_ωB97M-V_kJ_per_mol": -73.8, "centre": "Si2", "centre's_charge": 1.64, "centre's_neighbours": [{"atoms": "Si2–N4", "group": "NH₂(Si), which leaves", "length_ang": 3.752, "bond_order": 0, "charge": -1.0, "hydrogen_bonds_accepted": 1}, {"atoms": "Si2–O1", "group": "OH", "length_ang": 1.673, "bond_order": 0.68, "charge": -0.94, "hydrogen_bonds_accepted": 0}, {"atoms": "Si2–O3", "group": "OH", "length_ang": 1.651, "bond_order": 0.76, "charge": -0.95, "hydrogen_bonds_accepted": 0}, {"atoms": "Si2–O10", "group": "O", "length_ang": 1.597, "bond_order": 0.91, "charge": -1.04, "hydrogen_bonds_accepted": 3}, {"atoms": "Si2–H12", "group": "H", "length_ang": 1.484, "bond_order": 0.82, "charge": -0.25}]}], "barrier": {"at_25_C_kJ_per_mol": {"ωB97M-V": 57.9, "PBE0-D3(BJ)": 50.2, "r²SCAN-D4": 42.9, "LC-ωPBE-D3(BJ)": 53.7, "ωB97M-V in C-PCM": 60.7}, "range_over_the_methods_kJ_per_mol": 17.8, "that_range_as_percent_of_ωB97M-V's_barrier": 31, "by_ωB97M-V_it_runs": "from the separate reactants to saddle 2", "its_parts_by_ωB97M-V_kJ_per_mol": {"energy_in_a_vacuum": -47.9, "the_continuum": 35.1, "zero_point_energy": 10.8, "thermal_enthalpy": -5.8, "minus_T_times_entropy": 65.6}, "the_same_rise_by_the_structures'_B3LYP-D4_kJ_per_mol": 66.3}, "rates": [{"celsius": 25, "barrier_by_ωB97M-V_kJ_per_mol": 57.9, "log10_of_the_rate_per_second_with_1_mol_per_L_of_etchant": {"ωB97M-V": 2.6, "PBE0-D3(BJ)": 4.0, "r²SCAN-D4": 5.3, "LC-ωPBE-D3(BJ)": 3.4, "ωB97M-V in C-PCM": 2.2}, "log10_of_the_dilute_rate_constant_from_the_separate_reactants_by_ωB97M-V_L_per_mol_s": 2.6}, {"celsius": 80, "barrier_by_ωB97M-V_kJ_per_mol": 69.8, "log10_of_the_rate_per_second_with_1_mol_per_L_of_etchant": {"ωB97M-V": 2.5, "PBE0-D3(BJ)": 3.7, "r²SCAN-D4": 4.8, "LC-ωPBE-D3(BJ)": 3.2, "ωB97M-V in C-PCM": 2.1}}], "net_reaction": {"about": "That bond's reaction with the neutral reagent, between separate molecules in the continuum with no explicit water, each at 1 mol/L but for water, which is pure. Against eight measured equilibria, ωB97M-V's net reactions are 28 kJ/mol (109%) too favourable for the four in which HF replaces a borate's OH, and 6 (47%) off on average for the rest.", "smiles": "O + O[SiH](O)N[SiH3] >> N[SiH3] + O[SiH](O)O", "free_energy_at_25_C_kJ_per_mol": {"ωB97M-V": -37.7, "PBE0-D3(BJ)": -35.0, "r²SCAN-D4": -39.5, "LC-ωPBE-D3(BJ)": -34.2, "CCSD(T)": -36.0, "ωB97M-V in C-PCM": -41.7}, "energy_without_thermal_terms_by_ωB97M-V_kJ_per_mol": -22.7}, "other_saddles_or_held_points": {"about": "These are the structures' own B3LYP-D4 energies, with no thermal terms, above the reactants' complex. None is on the paths above.", "list": [{"between": ["the reactants' complex", "an adduct"], "is_a_saddle": true, "energy_kJ_per_mol": 45.6, "changing_bonds_ang": ["Si–O 2.24"]}, {"between": ["intermediate 1", "an adduct"], "is_a_saddle": true, "energy_kJ_per_mol": 49.9, "changing_bonds_ang": ["O–H 1.19", "N–H 1.32"]}, {"between": ["the products' complex", "an adduct"], "is_a_saddle": true, "energy_kJ_per_mol": 63.4, "changing_bonds_ang": ["Si–N 2.09", "N–H 1.41", "O–H 1.12"]}, {"between": ["the reactants' complex", "an adduct"], "is_a_saddle": true, "energy_kJ_per_mol": 72.3, "changing_bonds_ang": ["Si–O 2.30"]}, {"between": ["the reactants' complex", "the products' complex"], "is_a_saddle": true, "energy_kJ_per_mol": 74.7, "changing_bonds_ang": ["Si–N 1.97", "Si–O 2.20", "N–H 1.60", "O–H 1.04"]}]}, "starts_in_the_search": 10341, "series": ["Si(OH)₂R–NHSiH₃, in which what changes is the group R on the centre", "SiH(OH)₂–NHSiH₃ with each etchant"], "structures_ang": {"the separate cluster": ["O 0.982 -0.563 -2.240", "Si -0.048 -0.750 -0.965", "O -1.412 0.172 -1.075", "N 0.648 -0.229 0.505", "Si -0.038 0.747 1.766", "H 1.426 0.293 -2.352", "H -0.391 -2.183 -1.034", "H -2.083 -0.057 -1.736", "H 1.610 -0.528 0.670", "H -1.376 0.244 2.165", "H -0.198 2.170 1.367", "H 0.881 0.684 2.928"], "the reactants' complex": ["O 0.236 1.511 1.371", "Si 0.707 1.155 -0.194", "O 0.516 -0.396 -0.559", "N -0.215 2.102 -1.310", "Si -1.120 1.557 -2.676", "O -1.911 -1.327 -0.016", "N 1.373 -2.114 1.300", "O 1.508 -1.571 -2.726", "O -2.337 0.681 1.789", "O 1.424 -0.074 3.309", "H -0.706 1.285 1.585", "H 2.129 1.584 -0.186", "H 1.054 0.577 2.664", "H -0.244 3.109 -1.142", "H -2.268 0.686 -2.307", "H -0.285 0.778 -3.630", "H -1.652 2.752 -3.378", "H -1.002 -0.995 -0.287", "H -2.470 -1.193 -0.796", "H 2.270 -2.553 1.069", "H 1.048 -1.471 0.501", "H 1.479 -1.519 2.150", "H 1.129 -1.103 -1.927", "H 0.678 -2.846 1.474", "H -2.474 0.303 2.671", "H -2.287 -0.099 1.177", "H 1.128 -1.101 -3.482", "H 2.291 0.281 3.557"], "saddle 1": ["O -1.657 -0.848 2.255", "Si -0.600 0.072 1.215", "O 0.622 -1.113 1.320", "N -1.786 0.058 -0.082", "Si -2.001 1.322 -1.253", "O 0.512 1.078 0.037", "N 2.121 2.719 1.022", "O 1.543 -0.519 -1.983", "O -0.701 -2.095 -1.759", "O 0.038 -3.642 0.463", "H -1.246 -1.100 3.092", "H -0.465 1.239 2.128", "H 1.445 -0.885 0.866", "H -2.660 -0.399 0.183", "H -1.888 2.695 -0.696", "H -3.383 1.170 -1.787", "H -1.070 1.216 -2.403", "H 1.298 1.856 0.503", "H 0.922 0.593 -0.720", "H 2.653 2.307 1.794", "H 1.616 3.529 1.393", "H 2.793 3.063 0.330", "H 0.769 -1.137 -1.998", "H 1.557 -0.112 -2.862", "H -0.443 -2.771 -1.092", "H -1.145 -1.401 -1.216", "H 0.873 -4.128 0.390", "H 0.282 -2.769 0.861"], "intermediate 1": ["O -0.167 -1.008 2.288", "Si 0.095 0.557 1.469", "O -1.543 0.576 0.970", "N 1.329 -0.195 0.456", "Si 2.683 0.675 -0.191", "O -0.741 -3.229 0.904", "N -0.357 -0.492 -1.991", "O -2.532 -1.567 -0.456", "O -0.541 2.338 -1.926", "O 0.421 2.099 0.559", "H -0.827 -0.953 2.993", "H 0.392 1.248 2.760", "H -1.762 1.377 0.472", "H 1.532 -1.168 0.683", "H 2.374 1.381 -1.460", "H 3.718 -0.349 -0.513", "H 3.309 1.645 0.745", "H 0.039 -3.447 0.371", "H -0.481 -2.415 1.424", "H 0.002 -0.943 -2.837", "H -0.532 0.525 -2.157", "H 0.334 -0.553 -1.211", "H -1.990 -2.288 -0.061", "H -2.300 -0.792 0.110", "H -1.433 2.712 -1.864", "H -0.194 2.331 -0.988", "H -1.232 -0.954 -1.665", "H 0.401 2.888 1.117"], "saddle 2": ["O -2.375 0.237 0.705", "Si -1.026 -0.600 1.358", "O -0.309 -0.148 2.835", "N 0.115 0.677 0.557", "Si 0.244 2.278 1.267", "O -0.319 -1.788 0.347", "N 2.497 -0.361 0.365", "O -0.303 -1.154 -2.345", "O -2.235 0.857 -1.971", "O 2.304 -0.365 -2.608", "H -3.215 -0.187 0.937", "H -1.929 -1.631 2.048", "H -0.694 -0.611 3.592", "H -0.108 0.760 -0.439", "H 0.542 3.246 0.179", "H 1.369 2.304 2.232", "H -0.991 2.723 1.956", "H 3.236 0.234 0.746", "H -0.289 -1.459 -1.407", "H 2.649 -0.472 -0.649", "H 2.563 -1.279 0.810", "H 1.334 0.148 0.511", "H -0.706 -2.664 0.493", "H -0.971 -0.431 -2.338", "H -3.085 0.668 -2.396", "H -2.376 0.661 -1.011", "H 1.351 -0.639 -2.574", "H 2.726 -1.004 -3.201"], "intermediate 2": ["O -1.662 1.451 -0.489", "Si -0.982 0.130 -1.284", "O -2.435 -0.674 -1.724", "N 0.862 1.198 -0.905", "Si 2.331 0.264 -1.270", "O -0.759 3.352 1.368", "N -1.403 -3.468 -0.120", "O -0.286 -1.031 -0.319", "O 1.428 1.940 2.415", "O 0.601 -0.647 2.205", "H -2.631 1.448 -0.507", "H -0.554 0.293 -2.687", "H -2.970 -1.033 -1.001", "H 0.865 1.507 0.074", "H 2.048 -0.632 -2.412", "H 3.430 1.189 -1.642", "H 2.710 -0.502 -0.067", "H 0.029 2.907 1.751", "H -1.094 2.707 0.708", "H -0.743 -4.155 0.251", "H -1.731 -3.831 -1.019", "H -2.211 -3.471 0.508", "H -0.741 -1.943 -0.274", "H 0.803 2.057 -1.461", "H 2.281 2.026 1.963", "H 1.188 0.981 2.340", "H 0.301 -0.786 1.269", "H 1.325 -1.278 2.331"], "saddle 3": ["O -1.680 1.408 -0.535", "Si -1.073 0.075 -1.347", "O -2.497 -0.720 -1.805", "N 0.968 1.292 -0.960", "Si 2.397 0.334 -1.316", "O -0.824 3.227 1.430", "N -1.337 -3.477 -0.150", "O -0.316 -1.024 -0.382", "O 1.513 1.925 2.292", "O 0.603 -0.638 2.132", "H -2.649 1.449 -0.534", "H -0.565 0.300 -2.707", "H -3.046 -1.094 -1.098", "H 0.952 1.637 0.003", "H 3.570 1.188 -1.640", "H 2.717 -0.491 -0.133", "H 2.114 -0.524 -2.490", "H -0.004 2.821 1.788", "H -1.114 2.599 0.735", "H -0.673 -4.123 0.285", "H -1.598 -3.886 -1.051", "H -2.179 -3.487 0.431", "H -0.732 -1.962 -0.319", "H 0.856 2.110 -1.565", "H 1.759 2.118 3.209", "H 1.225 0.977 2.292", "H 0.292 -0.759 1.197", "H 1.323 -1.277 2.238"], "the products' complex": ["O 1.480 -0.369 2.460", "Si 0.501 0.926 2.057", "O 1.379 2.031 1.201", "N 1.639 1.373 -1.491", "Si 2.446 -0.156 -1.697", "O -3.161 0.027 2.387", "N -0.712 -2.140 0.287", "O -1.032 -1.254 -2.414", "O -1.415 1.127 -1.149", "O -0.761 0.334 1.277", "H 2.340 -0.160 2.854", "H 0.144 1.638 3.310", "H 1.533 1.823 0.234", "H 2.063 2.165 -1.978", "H 3.876 0.050 -1.361", "H 1.843 -1.128 -0.757", "H 2.366 -0.722 -3.071", "H -3.470 0.908 2.644", "H 0.630 1.382 -1.674", "H -1.474 -2.715 0.658", "H -0.714 -1.168 0.747", "H -0.838 -2.007 -0.739", "H -1.245 -0.358 -2.046", "H -1.834 -1.536 -2.877", "H -1.195 0.874 -0.199", "H -2.314 1.487 -1.127", "H 0.179 -2.611 0.466", "H -2.254 0.180 1.995"]}, "run_times": ["search by a learned potential (OrbMol-v2) plus a model of solvation (28 atoms): 753 s on 32 vCPUs (Intel Xeon).", "convergence of saddles, with the descents to their ends, by B3LYP-D4 in C-PCM water, in PySCF, 8 runs (28 atoms): 469 to 904 s each on 8 vCPUs (AMD EPYC, Intel Xeon).", "relaxation of the lowest candidates by B3LYP-D4 in C-PCM water, in PySCF, 4 runs (28 atoms): 418 to 935 s each on 8 vCPUs (AMD EPYC, Intel Xeon).", "vibrations by B3LYP-D4 in C-PCM water, in PySCF, 7 runs (28 atoms): 781 to 1,498 s each on 16 vCPUs (AMD EPYC, Intel Xeon).", "def2-TZVPD single points in PySCF, in four functionals in SMD water, and in ωB97M-V also in C-PCM and a vacuum, 15 runs (3 to 28 atoms): 18 to 1,096 s each on 4 vCPUs (AMD EPYC).", "search by a learned potential (OrbMol-v2) plus a model of solvation, 2 runs (12 to 16 atoms): 86 to 433 s each on 16 vCPUs (AMD EPYC).", "relaxation of the lowest candidates by B3LYP-D4 in C-PCM water, in PySCF, 5 runs (3 to 16 atoms): 17 to 155 s each on 4 vCPUs (AMD EPYC).", "vibrations by B3LYP-D4 in C-PCM water, in PySCF, 5 runs (3 to 16 atoms): 7 to 267 s each on 4 vCPUs (AMD EPYC).", "search by a learned potential (OrbMol-v2) plus a model of solvation, 3 runs (3 to 8 atoms): 10 to 155 s each on 4 vCPUs (AMD EPYC)."]}